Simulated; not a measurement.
{"material": "amorphous SiO₂/largely crystalline HfO₂ with an oxide layer of 75% Zr and 25% Sc", "family": "dipole layers between amorphous silica and largely crystalline hafnia", "design": {"dopant": "Zr", "codopant": "Sc", "share": 25}, "added_cations_1e14_per_cm2": {"Sc": 1.81, "Zr": 5.44}, "method": "Learned potentials made this structure. NEP89 quenched the two films, and PET-MAD relaxed them, and then, with every mass set to 25 u, melted the middle of the stack at 5000 K, held it at 3200 K for 4.5 ps, cooled it to 1400 K in 9 ps and then to 100 K, and relaxed it. r²SCAN at 500 eV (PAW, Γ point, dipole correction) then relaxed it for up to 12 steps, towards 0.12 eV/Å. Atoms tagged 0 stayed where the potentials put them, and those tagged 2 moved as one body. The undoped stacks' and crystalline oxides' values were calculated beforehand in the DFT code, with the same PAW files. A threshold shift is the vacuum step of a blank, which is the same stack with a layer of HfO₂, less this stack's.", "check_against_measurements": "This method missed its check: for six elements, differences between mean shifts were 0.32 V off, where 0.25 was allowed and predicting no change gives 0.44. That supports a large change's direction, and not its size. The other quantities are unchecked. Measured with Sc alone, in other stacks: −0.05 V for a whole film of its oxide, with fixed charge taken out (Adachi et al., ECS Transactions 11(4), 157, 2007). No measured shift was compared for Zr.", "limits": "There is no silicon channel, gate metal or fixed charge, and the layer was put at the interface by hand. The potentials have no explicit long-range electrostatics. PET-MAD's energies favour large dipoles more than r²SCAN's do, so it probably exaggerates differences between layers. The slab's free faces can set its gap. The melt's height is fixed by an assumed volume for each oxide, which the added thickness mostly repeats.", "note": "This is one small glass. Its step scatters from glass to glass by 0.6 to 1.2 V, depending on the layer, so only the mean of many is a prediction. A state's shares are as the DFT code divides it among the atoms, and another division would give other shares.", "zero_of_the_shifts": "The blank only adds HfO₂ to HfO₂, which should shift nothing, yet its vacuum step lies 0.26 ± 0.05 V from that of the stack with no layer, for an unknown cause. So the zero of these shifts is unsure by about that much, and those from the blank were mostly more negative than the measured ones. This layer's mean shift is negative from the blank and positive from the stack with no layer, so the calculation doesn't show which way it moves a threshold.", "threshold_shift_of_all_cells_V": {"mean": -0.095, "standard_error": 0.066, "cells": 127, "mean_from_the_stack_with_no_layer": 0.167}, "r2SCAN": {"vacuum_step_hafnia_less_silica_eV": 1.16, "slab_gap_eV": 1.921, "highest_filled_state_shares": {"Si": 0.0, "O": 0.95, "Hf": 0.04, "Sc": 0.0, "Zr": 0.0}, "lowest_empty_state_shares": {"Si": 0.48, "O": 0.52, "Hf": 0.0, "Sc": 0.0, "Zr": 0.0}, "threshold_shift_V": -2.556, "largest_force_left_eV_per_angstrom": 0.076, "dopants": {"Sc": {"effective_coordination_number": 5.08, "oxygen_bond_angstrom": 2.105, "share_of_its_oxygens_on_Si": 0.36, "share_of_its_oxygens_on_Hf": 0.36}, "Zr": {"effective_coordination_number": 4.84, "oxygen_bond_angstrom": 2.057, "share_of_its_oxygens_on_Si": 0.35, "share_of_its_oxygens_on_Hf": 0.43}}, "Si_O_Si_bridges": 42, "oxygens_on_one_Si": 11, "O_O_bonds": 0}, "structure_from_the_learned_potentials": {"cell_angstrom": [10.5, 10.5, 29.0], "elements": "Si O O Si O O O O O O O O O O Si O O O O Si O Si O Si O O O Si O O Si O Si Si O O O O O Si O O Si Si Si Si Si O O O O O O Si Si O O O Si Si Si Si O O O O O O Si Si O O O O Hf O O Hf Hf O O Hf O O O O O Hf Hf O O Hf Hf O O Hf O O O O O Hf O O O Hf Hf Hf O O Hf O O O Hf O O O O O O O O Hf O Hf Hf Hf Hf O O O O O O O O Hf Hf Hf Hf O O O O Sc O O O Zr O O O Zr O O O Zr O Zr O O Sc O O Zr Zr", "tags": "10011111001101001000000010101101100110010001010000011001001111001111100122122122222111111222112121112121222112121222112211221121211122121222111111111111111111111111111", "positions_angstrom": [[5.755, 5.356, 9.88], [6.033, 1.217, 6.286], [3.886, 8.082, 8.602], [3.202, 5.082, 11.889], [2.733, 0.284, 14.881], [9.064, 8.453, 18.055], [1.032, 9.211, 13.462], [8.463, 5.018, 11.597], [4.447, 2.524, 8.012], [1.002, 2.716, 5.249], [3.04, 3.47, 11.947], [8.418, 2.444, 11.703], [8.086, 0.843, 7.972], [1.41, 7.723, 9.685], [3.244, 1.565, 8.542], [6.092, 9.52, 7.818], [1.742, 5.986, 11.574], [9.304, 9.105, 8.021], [6.905, 5.936, 6.014], [1.547, 9.244, 5.853], [5.449, 5.414, 8.265], [9.769, 4.477, 8.482], [0.288, 3.91, 7.382], [2.596, 6.413, 5.976], [9.399, 0.263, 10.328], [10.462, 9.365, 5.574], [8.928, 0.211, 13.003], [6.982, 0.121, 6.988], [3.384, 5.636, 13.398], [4.358, 5.47, 10.766], [2.14, 1.703, 5.864], [2.521, 3.372, 15.559], [8.172, 6.616, 11.292], [4.805, 9.402, 8.789], [7.857, 9.764, 5.92], [8.902, 3.451, 9.377], [6.886, 6.507, 10.222], [8.753, 5.523, 7.792], [1.642, 5.239, 5.378], [3.146, 1.888, 11.554], [5.622, 3.816, 6.113], [9.032, 7.354, 5.957], [8.516, 5.862, 6.228], [8.407, 0.812, 11.658], [4.952, 2.414, 6.462], [1.626, 0.206, 13.687], [9.152, 8.893, 6.385], [4.192, 6.049, 5.956], [2.104, 0.169, 5.312], [2.278, 7.878, 5.271], [9.487, 4.816, 5.366], [2.707, 1.906, 9.988], [10.121, 4.515, 14.195], [5.515, 5.344, 6.629], [2.284, 7.912, 8.353], [5.09, 9.457, 10.366], [2.138, 6.531, 7.531], [2.01, 1.713, 7.5], [8.955, 10.385, 8.889], [0.638, 6.476, 10.403], [9.496, 5.888, 14.83], [8.032, 3.713, 10.75], [3.814, 0.082, 8.38], [1.738, 9.137, 7.456], [0.322, 5.194, 9.497], [2.116, 0.91, 12.294], [6.478, 3.927, 10.297], [4.626, 1.248, 11.694], [5.502, 10.353, 11.68], [0.465, 4.179, 5.791], [3.65, 2.209, 5.514], [5.519, 9.572, 13.046], [7.305, 10.086, 23.685], [2.057, 3.075, 23.702], [10.258, 10.071, 18.332], [2.057, 10.08, 23.69], [4.5, 6.572, 23.751], [2.366, 8.302, 19.641], [5.929, 3.075, 22.21], [9.744, 3.079, 23.748], [7.304, 3.083, 23.678], [0.684, 10.081, 22.218], [9.746, 6.582, 23.742], [0.952, 3.106, 20.133], [4.773, 9.684, 16.216], [8.701, 3.064, 19.943], [5.163, 3.69, 16.168], [4.899, 3.034, 18.203], [4.95, 6.68, 18.32], [2.057, 6.582, 23.7], [4.5, 3.07, 23.746], [0.686, 3.082, 22.227], [2.224, 4.875, 19.598], [8.447, 4.281, 17.73], [10.07, 4.83, 21.933], [4.991, 10.097, 18.255], [2.093, 8.328, 21.738], [0.976, 10.067, 20.011], [6.2, 10.086, 20.034], [7.483, 8.75, 15.001], [7.341, 8.33, 21.733], [7.646, 8.336, 19.594], [10.068, 8.331, 21.927], [0.969, 6.601, 20.103], [2.096, 4.833, 21.745], [8.599, 8.33, 23.315], [3.349, 1.323, 23.323], [7.598, 1.264, 19.614], [6.201, 6.58, 20.062], [7.343, 4.838, 21.729], [2.404, 1.387, 19.654], [4.5, 10.073, 23.749], [10.162, 7.088, 13.922], [9.746, 10.08, 23.741], [8.596, 1.33, 23.312], [7.34, 1.331, 21.727], [5.14, 6.562, 16.078], [8.704, 6.444, 19.561], [10.068, 1.334, 21.928], [4.813, 1.324, 21.927], [3.512, 10.14, 19.703], [10.436, 2.712, 16.349], [4.818, 4.826, 21.936], [3.349, 8.322, 23.324], [6.084, 4.905, 18.143], [10.233, 6.679, 18.209], [8.596, 4.83, 23.315], [10.071, 3.058, 18.416], [5.93, 10.076, 22.216], [3.471, 3.147, 19.672], [8.722, 10.055, 19.943], [3.502, 6.574, 19.797], [2.093, 1.335, 21.739], [4.817, 8.324, 21.933], [3.416, 8.296, 14.325], [7.306, 6.582, 23.694], [6.135, 3.092, 20.001], [0.687, 6.581, 22.224], [5.935, 6.576, 22.221], [3.352, 4.824, 23.329], [7.51, 4.756, 19.614], [6.204, 8.355, 18.162], [7.867, 5.737, 14.815], [7.76, 2.908, 15.25], [1.045, 1.543, 18.22], [2.634, 8.932, 16.195], [3.496, 4.998, 17.815], [7.801, 7.673, 12.4], [6.98, 0.34, 11.119], [7.046, 4.518, 16.177], [1.107, 8.16, 18.092], [3.554, 1.403, 17.732], [0.716, 4.812, 18.247], [1.784, 1.622, 16.222], [6.129, 1.352, 18.116], [2.069, 6.623, 15.613], [3.631, 8.335, 17.949], [1.876, 7.224, 13.763], [9.022, 1.224, 18.116], [9.577, 2.681, 14.614], [9.857, 6.244, 16.347], [9.689, 7.1, 10.784], [8.871, 8.738, 13.698], [0.982, 10.132, 16.613], [0.568, 1.297, 14.298], [3.515, 5.033, 15.753], [5.544, 8.502, 14.874]]}, "structure_after_r2SCAN": {"cell_angstrom": [10.5, 10.5, 29.0], "elements": "Si O O Si O O O O O O O O O O Si O O O O Si O Si O Si O O O Si O O Si O Si Si O O O O O Si O O Si Si Si Si Si O O O O O O Si Si O O O Si Si Si Si O O O O O O Si Si O O O O Hf O O Hf Hf O O Hf O O O O O Hf Hf O O Hf Hf O O Hf O O O O O Hf O O O Hf Hf Hf O O Hf O O O Hf O O O O O O O O Hf O Hf Hf Hf Hf O O O O O O O O Hf Hf Hf Hf O O O O Sc O O O Zr O O O Zr O O O Zr O Zr O O Sc O O Zr Zr", "tags": "10011111001101001000000010101101100110010001010000011001001111001111100122122122222111111222112121112121222112121222112211221121211122121222111111111111111111111111111", "positions_angstrom": [[5.788, 5.372, 9.866], [6.033, 1.217, 6.286], [3.886, 8.082, 8.602], [3.267, 5.1, 11.846], [2.904, 0.397, 14.788], [9.256, 8.628, 17.862], [1.166, 9.313, 13.403], [8.472, 5.032, 11.558], [4.447, 2.524, 8.012], [1.002, 2.716, 5.249], [3.199, 3.486, 11.937], [8.408, 2.444, 11.651], [8.086, 0.843, 7.972], [1.423, 7.72, 9.684], [3.244, 1.565, 8.542], [6.092, 9.52, 7.818], [1.8, 5.945, 11.505], [9.304, 9.105, 8.021], [6.905, 5.936, 6.014], [1.547, 9.244, 5.853], [5.449, 5.414, 8.265], [9.769, 4.477, 8.482], [0.288, 3.91, 7.382], [2.596, 6.413, 5.976], [9.606, 0.38, 10.231], [10.462, 9.365, 5.574], [9.03, 0.224, 12.883], [6.982, 0.121, 6.988], [3.5, 5.717, 13.31], [4.392, 5.511, 10.712], [2.14, 1.703, 5.864], [2.68, 3.54, 15.361], [8.196, 6.637, 11.262], [4.805, 9.402, 8.789], [7.857, 9.764, 5.92], [8.901, 3.447, 9.352], [6.923, 6.514, 10.172], [8.753, 5.523, 7.792], [1.642, 5.239, 5.378], [3.36, 1.929, 11.48], [5.622, 3.816, 6.113], [9.032, 7.354, 5.957], [8.516, 5.862, 6.228], [8.541, 0.825, 11.539], [4.952, 2.414, 6.462], [1.813, 0.286, 13.593], [9.152, 8.893, 6.385], [4.192, 6.049, 5.956], [2.104, 0.169, 5.312], [2.278, 7.878, 5.271], [9.487, 4.816, 5.366], [2.743, 1.984, 9.969], [10.304, 4.605, 14.0], [5.515, 5.344, 6.629], [2.284, 7.912, 8.353], [5.134, 9.45, 10.346], [2.138, 6.531, 7.531], [2.01, 1.713, 7.5], [8.961, 10.396, 8.901], [0.661, 6.457, 10.393], [9.675, 5.974, 14.634], [8.032, 3.724, 10.728], [3.814, 0.082, 8.38], [1.738, 9.137, 7.456], [0.339, 5.187, 9.473], [2.46, 0.828, 12.196], [6.485, 3.933, 10.264], [4.89, 1.375, 11.429], [5.688, 10.43, 11.536], [0.465, 4.179, 5.791], [3.65, 2.209, 5.514], [5.756, 9.778, 12.95], [7.473, 10.27, 23.476], [2.225, 3.259, 23.493], [10.403, 10.275, 18.151], [2.226, 10.264, 23.481], [4.669, 6.756, 23.542], [2.528, 8.482, 19.446], [6.098, 3.26, 22.002], [9.913, 3.263, 23.539], [7.473, 3.267, 23.469], [0.853, 10.265, 22.009], [9.914, 6.766, 23.533], [1.128, 3.287, 19.924], [4.938, 9.856, 16.052], [8.876, 3.249, 19.754], [5.322, 3.867, 15.96], [5.067, 3.216, 18.021], [5.122, 6.855, 18.149], [2.225, 6.766, 23.492], [4.669, 3.254, 23.537], [0.855, 3.266, 22.018], [2.387, 5.058, 19.404], [8.602, 4.417, 17.518], [10.238, 5.014, 21.724], [5.166, 10.272, 18.067], [2.262, 8.512, 21.53], [1.143, 10.23, 19.804], [6.376, 10.267, 19.821], [7.649, 8.857, 14.926], [7.51, 8.514, 21.524], [7.823, 8.51, 19.389], [10.236, 8.516, 21.718], [1.13, 6.804, 19.873], [2.264, 5.017, 21.536], [8.768, 8.515, 23.106], [3.517, 1.507, 23.115], [7.757, 1.455, 19.411], [6.376, 6.758, 19.85], [7.511, 5.022, 21.52], [2.57, 1.575, 19.471], [4.668, 10.257, 23.54], [10.318, 7.16, 13.694], [9.914, 10.265, 23.532], [8.764, 1.514, 23.104], [7.508, 1.515, 21.518], [5.289, 6.748, 15.881], [8.873, 6.61, 19.32], [10.237, 1.518, 21.72], [4.982, 1.508, 21.718], [3.677, 10.335, 19.492], [10.64, 2.852, 16.17], [4.987, 5.011, 21.727], [3.517, 8.506, 23.115], [6.25, 5.083, 17.929], [10.419, 6.867, 17.996], [8.765, 5.014, 23.107], [10.241, 3.238, 18.232], [6.099, 10.26, 22.007], [3.641, 3.331, 19.473], [8.888, 10.244, 19.732], [3.671, 6.751, 19.614], [2.261, 1.519, 21.53], [4.985, 8.508, 21.724], [3.601, 8.431, 14.129], [7.475, 6.766, 23.486], [6.304, 3.274, 19.78], [0.856, 6.765, 22.015], [6.104, 6.761, 22.012], [3.52, 5.008, 23.12], [7.682, 4.935, 19.41], [6.38, 8.527, 17.962], [8.047, 5.857, 14.6], [7.932, 3.049, 15.042], [1.198, 1.698, 18.048], [2.726, 9.041, 16.087], [3.662, 5.178, 17.636], [7.83, 7.733, 12.322], [7.192, 0.251, 10.839], [7.224, 4.645, 15.978], [1.321, 8.332, 17.837], [3.703, 1.607, 17.523], [0.879, 4.989, 18.052], [2.006, 1.782, 16.084], [6.282, 1.536, 17.909], [2.22, 6.829, 15.484], [3.816, 8.508, 17.784], [2.041, 7.367, 13.638], [9.172, 1.415, 17.913], [9.766, 2.776, 14.464], [10.031, 6.376, 16.136], [9.709, 7.092, 10.727], [8.986, 8.787, 13.61], [1.101, 10.323, 16.415], [0.772, 1.457, 14.03], [3.685, 5.181, 15.591], [5.694, 8.637, 14.769]]}, "run_times": ["melt and quench of 2 cells with the learned potential PET-MAD, 64 runs (167 atoms): 2,352 to 5,204 s each on 4 vCPUs (AMD EPYC, Intel Xeon).", "r²SCAN relaxation, 128 runs (167 atoms): 99 to 1,208 s each on 16 vCPUs (AMD EPYC, Intel Xeon).", "HSE06 single point, 4 runs (167 atoms): 460 to 646 s each on 16 vCPUs (AMD EPYC)."]}